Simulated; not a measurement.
{"formula": "Tl2CuSnBr5", "space_group": "Cmc2_1", "property": "relaxed structure and formation energy", "method": {"name": "r²SCAN+rVV10", "program": "our DFT code"}, "notes": ["The values with spin–orbit coupling rest on a further run, with no atom moved. All the others leave it out. In our tests on six compounds, our DFT code and VASP differed by 0.01 eV per atom on average in the coupling's effect on the formation energy.", "The hull is built from a list of measured and predicted phases of these elements, in the same method. Most of those were relaxed by a learned potential and then loosely by DFT, which in a few left the potential's cell as it was.", "In our tests the cohesive energies of 22 transition metals missed by 0.4 eV per atom on average, and a compound carries its elements' errors in proportion.", "Without spin–orbit coupling, which lowers free atoms of Tl, Pb, Bi and Po, the cohesive energy is too high.", "A label such as Tl1 counts that element's sites, in the structure's order.", "The formation energy is relative to hcp Tl, fcc Cu, grey Sn and solid Br₂.", "Our list of phases has no other structure of this formula, so none was compared.", "r²SCAN binds monovalent Cu in halides too weakly against divalent Cu and the metal, by 0.3 to 0.5 eV for each Cu atom in our tests against measurement. So it makes the real CuCl, CuBr and CuI unstable, and halides with less Cu too stable.", "r²SCAN+rVV10 puts Cu's and Ag's filled d levels too high, so such a compound's gap is typically 1 to 2 eV too narrow, and can close."], "caution": "Some of these results are doubtful; see the notes after them.", "structure": {"cell": {"a": 4.252, "b": 18.825, "c": 13.513}, "sites": [["Tl", "4a", 0, 0.1048, 0], ["Tl", "4a", 0, 0.1266, 0.3504], ["Cu", "4a", 0, 0.4601, 0.2822], ["Sn", "4a", 0, 0.1837, 0.6492], ["Br", "4a", 0, 0.0097, 0.6981], ["Br", "4a", 0, 0.2861, 0.0031], ["Br", "4a", 0, 0.3263, 0.3075], ["Br", "4a", 0, 0.3287, 0.6753], ["Br", "4a", 0, 0.4853, 0.9462]], "relaxed_in": "r²SCAN+rVV10", "before_relaxation": {"source": "a calculated one from the Alexandria database", "space_group": "Cmc2_1", "cell": {"a": 4.324, "b": 19.37, "c": 14.264}, "sites": [["Tl", "4a", 0, 0.1035, 0], ["Tl", "4a", 0, 0.1239, 0.3473], ["Cu", "4a", 0, 0.4429, 0.2546], ["Sn", "4a", 0, 0.1944, 0.6544], ["Br", "4a", 0, 0.032, 0.6726], ["Br", "4a", 0, 0.2945, 0.0095], ["Br", "4a", 0, 0.3154, 0.305], ["Br", "4a", 0, 0.3429, 0.6706], ["Br", "4a", 0, 0.4962, 0.9072]]}}, "values": {"formation_energy_eV_per_atom": -0.776, "energy_above_hull_meV_per_atom": 29, "cohesive_energy_eV_per_atom": 2.97, "band_gap_eV": 1.47, "gap_is_direct": false, "least_direct_gap_eV": 1.48, "density_g_per_cm3": 6.08, "volume_Å3_per_atom": 30.05, "magnetic_order": "none", "formation_energy_with_spin_orbit_eV_per_atom": -0.733, "band_gap_with_spin_orbit_eV": 1.38, "least_direct_gap_with_spin_orbit_eV": 1.39, "dimensions_of_bonding": 3, "is_polar": true, "nearest_neighbours_Å": {"Cu–Br": 2.44, "Sn–Br": 2.75, "Tl–Br": 3.18}, "neighbours": {"Tl1": "8 Br at 3.18 to 3.60 Å", "Tl2": "8 Br (7 at 3.26 to 3.39 and 1 at 3.80 Å)", "Cu": "4 Br (1 at 2.44, 2 at 2.48 and 1 at 2.54 Å) [CuBr₄ tetrahedron, angles 107 to 118°]", "Sn": "6 Br at 2.75 to 3.34 Å", "Br1": "2 Cu at 2.48 Å (118° apart), 2 Tl at 3.29 and 3.44 Å and 1 Sn at 3.34 Å", "Br2": "2 Sn at 2.96 Å (92° apart) and 3 Tl (2 at 3.39 and 1 at 3.41 Å)", "Br3": "1 Cu at 2.54 Å, 2 Sn at 3.02 Å and 3 Tl (2 at 3.60 and 1 at 3.80 Å)", "Br4": "1 Sn at 2.75 Å and 4 Tl (2 at 3.29 and 2 at 3.42 Å)", "Br5": "1 Cu at 2.44 Å and 4 Tl (2 at 3.18 and 2 at 3.26 Å)"}, "shortest_distances_of_other_pairs_Å": {"Tl–Cu": 3.83, "Cu–Sn": 3.88}, "lowest_mixture_of_other_formulas": [{"formula": "Tl2SnBr6", "space_group": "P2_1/c", "share_of_atoms": 0.5, "formation_energy_eV_per_atom": -0.897, "structure_is_from": "Alexandria"}, {"formula": "Tl3SnBr5", "space_group": "P2_12_12_1", "share_of_atoms": 0.3, "formation_energy_eV_per_atom": -0.927, "structure_is_by_analogy": true}, {"formula": "Cu", "share_of_atoms": 0.111}, {"formula": "TlSn2Br5", "space_group": "I4/mcm", "share_of_atoms": 0.089, "formation_energy_eV_per_atom": -0.884, "structure_is_from": "the Materials Project"}], "energy_above_that_mixture_meV_per_atom": 29}, "notes_on_the_results": {"notes": ["DFT reaches this structure both by itself and after a learned potential has taken the relaxation's first steps. No distortion of lower symmetry was looked for, except any that an order of spins or orbitals brings, so the crystal may be unstable against one.", "The crystal's relaxation moved far from the starting structure.", "Through its 8 Br, Tl1 shares faces with 3 Tl, edges with 3 Tl, 2 Cu and 3 Sn, and corners with 4 Tl, 2 Cu and 3 Sn. Through its 8 Br, Tl2 shares faces with 3 Tl, edges with 3 Tl, 2 Cu and 3 Sn, and corners with 4 Tl, 1 Cu and 3 Sn. Through its 4 Br, Cu shares edges with 4 Tl and 2 Sn, and corners with 3 Tl and 2 Cu (Cu–Br–Cu 118°). Through its 6 Br, Sn shares edges with 6 Tl, 2 Cu and 2 Sn, and corners with 6 Tl.", "No moments survive from a start with parallel spins.", "The band gap is indirect, from the zone-boundary point k = (0, 1, 0) to Γ. The least direct gap lies at Γ. Here k is in the reciprocal axes of the conventional cell."], "on_the_method": {"known_error": "On compounds with a large volume per atom in our tests, it missed measured formation enthalpies by 0.06 eV per atom and volumes by 1.7% on average. Its competing phases and elements may have used any of our builds. Put on one zero, their energies agreed within 0.13 meV per atom in nine of ten, but about one magnetic run in fifty ended in another state."}}, "run_times": {"relaxation_and_ground_state": ["The learned potential PET-MAD, first guess at the structure, which DFT may not use (18 atoms): 13 s on 4 vCPUs (AMD EPYC).", "Our DFT code, r²SCAN+rVV10 single point, 3 runs (18 atoms, 20 k-points): from 26 s to 49 s (spin-polarised) on 4 vCPUs (Intel Xeon), summing to 2.0 min.", "Our DFT code, r²SCAN+rVV10 relaxation, 2 runs (18 atoms): 22 s (20 k-points, 10 steps) and 28 s (80 k-points, 2 steps) on 16 vCPUs (Intel Xeon).", "Our DFT code, r²SCAN+rVV10 relaxation (18 atoms, 10 k-points, 9 steps): 84 s on 4 vCPUs (Intel Xeon).", "Our DFT code, r²SCAN+rVV10 single point with band energies (18 atoms, 20 k-points, bands at 54 k-points): 34 s on 16 vCPUs (Intel Xeon).", "Our DFT code, r²SCAN+rVV10 single point with band energies (18 atoms, 20 k-points, bands at 10 k-points): 27 s on 4 vCPUs (Intel Xeon).", "Our DFT code, r²SCAN+rVV10+SOC single point with band energies (18 atoms, 20 k-points, bands at 8 k-points): 41 s on 16 vCPUs (Intel Xeon).", "Together these used 50 vCPU-minutes."]}}